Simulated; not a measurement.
{"material": "amorphous Ge₅₀Se₅₀", "family": "selector and phase-change alloys", "design": {"base": "Se", "second": "Ge", "second_percent": 50, "third": null, "third_percent": 0, "fourth": null, "fourth_percent": 0}, "nominal_atomic_percent": {"Ge": 50.0, "Se": 50.0}, "method": "One cell of this glass, which learned potentials quenched from the melt and DFT then relaxed. One cell's values scatter about the glass's. The melts were cooled under a load, which was chosen to bring six trial glasses near their measured densities. So fast a quench leaves more disorder than a real glass has, and the composition may really crystallise or unmix. VASP then calculated the cells in r²SCAN+rVV10 at one k-point, without spin. A cell counts as relaxed if no force is over 0.15 eV/Å. A learned potential proposes how the ions follow a strain or a field, and directions in which it slides are pinned. That can leave one cell's modulus a fifth too high. The moduli are Voigt's averages, an upper bound. Neighbours are counted within 0.4 Å of the sum of their covalent radii but not across four-membered rings, and their means are over the atoms. The mean bond length averages each kind of bond's median. The formation energy is from the elements' crystals and molecules, whose runs had their own cutoff and k-meshes, with no correction. The electrons' responses are plain r²SCAN's. The spectrum is of independent electrons on a finer mesh, with the empty bands raised by HSE06's shift. Tauc's line is fitted where α is 100,000 to 400,000 per cm. The index is at 1550 nm, from that spectrum alone. The index leaves out the defects' absorption, below the Tauc gap or under 0.25 eV in r²SCAN. A nearly gapless cell's index can be a fifth from the others'.", "check_against_measurements": {"summary": "Against measurements on chalcogenide films and glasses, this method's mean error, and its root-mean-square error in a change, were: density 3% low and 4% (32 cases, and 1 with no value); Young's modulus 14% low and 20% (32 cases); index 7% high and 11% (18 cases); dielectric constant κ 4% high and 24% (8 cases, and 2 with no value); Tauc gap 22% low and 29% (27 cases). Over amorphous materials of all sorts, they were 1% high and 2% for 50 bond lengths, and 1% high and 13% for 53 coordination numbers. Between like materials the Tauc gap did no better than predicting no change. There were too few cases to judge dielectric constant κ. No formation energy or thermal conductivity was compared.", "properties": {"density": {"bar": "met", "least_change_taken_as_resolved": "10%"}, "Young's modulus": {"bar": "missed, with an error in a change of 20%, against a bar of 13% and 44% for predicting no change", "least_change_taken_as_resolved": "22%"}, "refractive index": {"bar": "missed, with an error in a change of 11%, against a bar of 3.5% and 22% for predicting no change", "least_change_taken_as_resolved": "13%"}, "mean bond length": {"bar": "missed, with an error in a change of 2.7% among films, against a bar of 2% and 22% for predicting no change", "least_change_taken_as_resolved": "4%"}, "mean coordination number": {"bar": "missed, with an error in a change of 13% (15% among films), against a bar of 10% and 69% for predicting no change", "least_change_taken_as_resolved": "17%"}}, "failed": {"Tauc gap, between like materials": "an error in a change of 29%, against a bar of 9% and 24% for predicting no change"}}, "atoms_in_the_cell": {"Ge": 50, "Se": 50}, "density_g_per_cm3": 4.76, "youngs_modulus_gpa": 28.1, "mean_coordination": 3.0, "mean_bond_length_angstrom": 2.485, "formation_energy_ev_per_atom": -0.116, "static_dielectric_constant": 18.438, "refractive_index": 3.566, "tauc_gap_ev": 0.777, "bulk_modulus_gpa": 22.277, "shear_modulus_gpa": 10.893, "electronic_dielectric_constant": 10.686, "hse06_gap_between_levels_at_gamma_ev": 0.81, "failures": [], "structure_from_the_learned_potential": {"cubic_cell_side_angstrom": 13.802, "positions_angstrom": {"Ge": [[2.228, 11.979, 9.669], [9.101, 6.322, 11.459], [11.84, 6.81, 4.593], [7.668, 9.456, 6.7], [4.556, 11.905, 0.123], [7.05, 9.769, 13.255], [4.778, 9.186, 3.05], [3.31, 4.326, 6.287], [0.449, 3.19, 0.348], [8.819, 11.223, 12.202], [5.459, 1.728, 4.868], [8.371, 0.729, 2.624], [9.771, 12.911, 0.076], [11.969, 6.378, 0.446], [2.208, 2.425, 4.121], [5.77, 3.797, 6.739], [7.213, 4.781, 4.916], [0.05, 3.651, 7.484], [13.589, 11.267, 12.095], [6.081, 2.665, 10.353], [3.42, 4.824, 13.136], [7.385, 4.857, 2.349], [6.155, 13.411, 12.607], [10.282, 3.385, 5.948], [4.481, 0.849, 1.678], [3.387, 1.038, 8.334], [0.458, 7.43, 0.838], [3.05, 12.249, 4.107], [3.935, 10.438, 6.94], [12.131, 13.758, 13.448], [0.115, 0.658, 10.676], [13.152, 6.171, 7.052], [11.861, 12.66, 3.403], [9.031, 4.434, 9.718], [7.08, 7.483, 0.365], [10.45, 2.829, 8.355], [8.651, 13.684, 6.743], [0.679, 7.128, 12.175], [6.945, 5.154, 8.476], [10.505, 6.122, 2.461], [1.114, 9.561, 4.205], [6.563, 7.358, 7.426], [3.278, 8.626, 13.448], [11.893, 8.761, 9.437], [0.058, 9.117, 10.889], [3.019, 6.75, 7.025], [13.588, 4.948, 11.193], [12.179, 2.947, 4.417], [10.654, 10.687, 6.568], [9.712, 9.719, 10.328]], "Se": [[11.508, 6.451, 8.91], [8.595, 1.885, 5.301], [9.708, 0.67, 8.821], [7.518, 5.459, 13.045], [13.224, 4.891, 3.536], [2.523, 10.262, 2.324], [5.219, 4.857, 10.149], [9.489, 12.194, 2.393], [12.657, 9.955, 7.5], [6.123, 1.749, 8.105], [10.788, 7.69, 12.569], [4.951, 10.042, 12.101], [13.651, 1.814, 5.939], [1.707, 5.265, 1.152], [0.913, 11.629, 5.289], [6.083, 10.883, 5.752], [8.234, 2.812, 11.283], [9.649, 3.916, 2.315], [4.532, 8.229, 8.362], [1.179, 6.811, 8.525], [3.031, 6.87, 11.651], [5.93, 6.847, 5.188], [3.3, 0.802, 5.781], [9.455, 9.25, 5.117], [8.923, 10.954, 8.321], [1.676, 9.744, 9.244], [2.203, 0.227, 2.537], [2.301, 3.511, 8.388], [1.899, 12.476, 11.99], [2.614, 7.817, 4.87], [4.705, 1.352, 11.738], [0.86, 13.54, 8.481], [12.872, 11.498, 0.507], [4.412, 12.131, 8.824], [11.834, 1.294, 2.732], [4.54, 3.054, 2.968], [6.08, 13.589, 3.416], [12.103, 4.212, 13.097], [12.781, 8.85, 3.454], [7.424, 12.52, 10.777], [6.373, 10.848, 1.537], [8.274, 7.374, 2.446], [12.008, 12.753, 10.992], [4.8, 7.266, 1.211], [9.258, 5.514, 6.017], [7.905, 8.142, 10.404], [12.617, 2.793, 9.441], [7.951, 0.777, 0.012], [1.668, 3.391, 11.91], [11.025, 12.907, 5.837]]}}, "structure_relaxed_by_dft": {"cubic_cell_side_angstrom": 13.829, "positions_angstrom": {"Ge": [[2.24, 12.052, 9.775], [9.112, 6.338, 11.505], [11.702, 6.794, 4.569], [7.703, 9.501, 6.834], [4.503, 11.896, 0.039], [7.074, 9.818, 13.317], [4.691, 9.285, 3.033], [3.358, 4.334, 6.198], [0.502, 3.149, 0.17], [8.863, 11.25, 12.261], [5.442, 1.782, 4.844], [8.473, 0.694, 2.708], [9.764, 12.928, 0.125], [12.05, 6.314, 0.42], [2.157, 2.457, 4.25], [5.828, 3.787, 6.67], [7.22, 4.871, 4.835], [0.033, 3.683, 7.448], [13.609, 11.376, 12.158], [6.093, 2.633, 10.348], [3.487, 4.838, 13.164], [7.358, 4.874, 2.285], [6.168, 13.416, 12.644], [10.287, 3.345, 5.923], [4.542, 0.774, 1.746], [3.415, 1.061, 8.326], [0.499, 7.386, 0.93], [3.063, 12.226, 4.087], [3.895, 10.441, 6.997], [12.141, 13.785, 13.606], [0.091, 0.74, 10.648], [13.182, 6.269, 6.978], [11.88, 12.553, 3.46], [9.061, 4.464, 9.755], [7.065, 7.536, 0.364], [10.445, 2.82, 8.342], [8.651, 13.648, 6.729], [0.702, 7.076, 12.278], [6.977, 5.137, 8.484], [10.517, 6.049, 2.373], [1.018, 9.619, 4.184], [6.596, 7.363, 7.471], [3.301, 8.709, 13.41], [11.975, 8.806, 9.547], [0.075, 9.158, 11.07], [2.98, 6.764, 6.899], [13.729, 5.006, 11.006], [12.165, 2.911, 4.367], [10.746, 10.697, 6.697], [9.797, 9.733, 10.427]], "Se": [[11.504, 6.568, 8.877], [8.591, 1.837, 5.306], [9.644, 0.673, 8.797], [7.363, 5.541, 12.956], [13.168, 4.877, 3.499], [2.402, 10.3, 2.279], [5.174, 4.794, 10.104], [9.479, 12.121, 2.435], [12.769, 10.043, 7.649], [6.106, 1.708, 8.094], [10.723, 7.723, 12.671], [5.041, 10.068, 12.058], [13.754, 1.828, 5.843], [1.717, 5.185, 1.166], [0.955, 11.656, 5.355], [6.074, 10.872, 5.865], [8.254, 2.803, 11.292], [9.602, 3.838, 2.252], [4.502, 8.176, 8.32], [1.191, 6.895, 8.454], [3.082, 6.895, 11.711], [5.998, 6.938, 5.185], [3.319, 0.731, 5.793], [9.511, 9.282, 5.249], [9.006, 11.014, 8.412], [1.851, 9.762, 9.591], [2.207, 0.232, 2.566], [2.313, 3.527, 8.303], [1.885, 12.668, 12.081], [2.486, 7.774, 4.734], [4.714, 1.314, 11.748], [0.82, 13.504, 8.52], [12.816, 11.43, 0.53], [4.416, 12.155, 8.857], [11.827, 1.196, 2.756], [4.624, 3.046, 2.868], [6.166, 13.603, 3.566], [12.212, 4.23, 12.982], [12.649, 8.984, 3.587], [7.502, 12.592, 10.83], [6.318, 10.913, 1.543], [8.333, 7.396, 2.393], [11.992, 12.869, 11.102], [4.778, 7.369, 1.22], [9.298, 5.514, 5.967], [7.96, 8.189, 10.444], [12.613, 2.692, 9.36], [7.924, 0.758, 0.089], [1.837, 3.449, 11.818], [11.107, 12.904, 5.887]]}}, "run_times": ["melt and quench on a learned NEP in LAMMPS, and an anneal on PET-MAD-S 1.6, 6 runs (100 atoms): 1,397 to 1,467 s each on 4 vCPUs (AMD EPYC).", "r²SCAN+rVV10 relaxation in VASP, 6 runs (100 atoms): 383 to 1,181 s each on 16 vCPUs (AMD EPYC, Intel Xeon).", "r²SCAN response to a field in VASP, 4 runs (100 atoms): 1,326 to 2,323 s each on 16 vCPUs (AMD EPYC, Intel Xeon).", "r²SCAN+rVV10 force constants in VASP, 4 runs (100 atoms): 348 to 622 s each on 16 vCPUs (AMD EPYC, Intel Xeon).", "r²SCAN+rVV10 elastic constants in VASP, 6 runs (100 atoms): 581 to 1,309 s each on 16 vCPUs (Intel Xeon).", "HSE06 levels in VASP, 4 runs (100 atoms): 147 to 205 s each on 16 vCPUs (AMD EPYC, Intel Xeon).", "r²SCAN optical spectrum in VASP, 4 runs (100 atoms): 354 to 462 s each on 16 vCPUs (AMD EPYC, Intel Xeon)."]}